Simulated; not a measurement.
{"formula": "Hf5Ge3", "space_group": "P6_3/mcm", "property": "dilute substitutional solute", "of": {"solute": "Bi"}, "method": {"name": "r²SCAN supercell, relaxed in a fixed cell and corrected for its strain", "program": "dft", "known_error": "In pure non-magnetic metals, plain r²SCAN missed 22 measured heats of solution by 0.13 eV on average and up to 0.5, 32 changes of volume by 0.6 Å³ and up to 3.8, with transition metals' the worst, and 18 bindings with a vacancy by 0.07 eV and up to 0.2, and all three heats at saturation were 0.3 to 0.7 eV too high; no compound was checked."}, "notes": ["One atom of Bi took the place of one of Ge or Hf in a supercell of 48 atoms that repeats every 9.7 Å, and the atoms were relaxed in the fixed cell. Each of three unlike sites was calculated.", "An element's sites are numbered in the order in which the structure lists them.", "The values leave out spin–orbit coupling."], "structure": {"cell": {"a": 7.96, "c": 5.53}, "sites": [["Hf", "4d", "1/3", "2/3", 0], ["Hf", "6g", 0.2525, 0, 0.25], ["Ge", "6g", 0.6109, 0, 0.25]], "relaxed_in": "r²SCAN", "starting_structure": "a calculated one from the Materials Project"}, "values": {"replaces": "Ge", "heat_of_solution_from_its_element_eV": 0.88, "chemical_potential_of_the_replaced_atom_for_that_heat_from_its_element_eV": -1.13, "heat_of_solution_at_saturation_eV": 0.88, "change_of_volume_Å3_per_solute_atom": 10.8}, "ground_state": {"method": "r²SCAN", "program": "dft", "energy_above_hull_meV_per_atom": 8, "magnetic_order": "none"}, "notes_on_the_results": {"notes": ["Its heat of solution on Ge is 0.88 eV, counted from rhombohedral Bi (space group R-3m). That is for the growth of the host that favours the solute most, with a chemical potential, counted from the element at 0 K, of −1.13 eV for Ge, in equilibrium with solid Hf₃Ge₂ from the Materials Project and solid Hf₂Ge from the Materials Project. The heat would be 2.79 eV on Hf2 and 3.22 eV on Hf1, in the growth that favours each. None of the compounds of Bi that were calculated would form first in that growth, so the heat at saturation is the same. The higher the heat at saturation, the less dissolves.", "With the Bi on Ge, relaxing moves the nearest atoms: 9 Hf by 0.10 Å outwards on average. The Bi stays on the site, and as nearest neighbours has 9 Hf at 2.84 to 3.09 Å and 2 Ge at 3.28 Å. By the cell's stress and the host's bulk modulus, each atom of Bi would swell the crystal by 10.8 Å³, or 57% of a mean atom's volume. For the fixed cell's strain, 0.04 eV has been taken off its energy there. This state has no moments, and no run started with one on the solute.", "On Hf2 the Bi would change the volume by +9.4 Å³, and has 5 Ge at 2.84 to 3.22 Å and 4 Hf at 3.28 to 3.41 Å. On Hf1 it would change the volume by +10.1 Å³, and has 2 Hf at 2.72 Å and 6 Ge at 2.95 Å.", "No site between the atoms was calculated. Each cell was relaxed again after the Bi had been pushed 0.3 Å off its place, so that no symmetry could hold it. That gained no more than 0.02 eV. A lower form may still have been missed. Zero-point motion and the entropy of vibrations are left out."]}, "run_times": {"this_property": ["Choice of a supercell: 2 s on 16 vCPUs (AMD EPYC).", "r²SCAN single point (16 atoms, 588 k-points): 23 s on 16 vCPUs (AMD EPYC).", "r²SCAN single point, 5 runs: from 24 s (16 atoms, 588 k-points) to 5.7 min (48 atoms, 196 k-points) on 16 vCPUs (AMD EPYC), summing to 14 min.", "r²SCAN relaxation in a fixed cell, 9 runs (48 atoms, 3×3×3 k-mesh): from 47 s to 2.6 min (both of those: 5 steps) on 16 vCPUs (AMD EPYC), summing to 14 min.", "Together these used 7.5 vCPU-hours.", "Its runs, timed or not, include those on the perfect crystal, but not any shared ones behind its elements' energies and its competing phases."]}}